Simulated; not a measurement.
{"film": "amorphous InGaZnO₄ of low density (5.53 g/cm³)", "defect": "one added H", "method": "Plane-wave PAW DFT in VASP 6.6.1, with the potentials In_d, Ga_d_GW, Zn, O and H, at 450 eV, in a periodic amorphous cell of about 72 metal atoms, made self-consistent at the one k-point (¼, ¼, ¼). Each run begins with a rough one in PBEsol, which in a charged cell gives a BRMIX warning, as it starts from neutral atoms. Every run is a single point at a structure that r²SCAN relaxed in our DFT code, in a cell that a learned potential had quenched. A defect's structure is a minimum from a search about one site. It needn't be the lowest there, nor its charge the stable one. The cell has one defect for about 100 O, and a uniform background cancels any charge. Its O are matched to the perfect film's by the least movement, which also names any vacant site, and a distance from the defect is from the nearest of that site and its H. r²SCAN and LAK are meta-GGAs, and HSE06 is a screened hybrid. A quadrupole coupling, as NMR sees it, is C_Q = eQV_zz/h, where V_zz is the largest principal value in size of the electric field gradient at the nucleus, with the atoms at rest and no spin. η is that tensor's asymmetry, from 0 to 1, and near 1 the sign of C_Q means little. Q is 2.85783 for ²H, −25.58 for ¹⁷O, 772 for ¹¹⁵In, 107 for ⁷¹Ga and 122 for ⁶⁷Zn, in mb (Pyykkö, Mol. Phys. 116, 1328, 2018), the last good to 8%. The cores are frozen, so their polarisation is left out. The atoms described are any H, any hydroxyl's O, the nearest metal to any H on metal and, where electrons are trapped, the nearby metal or pair of metals whose spheres gain most s electrons in r²SCAN. Beside an H, those must also match the metals that hold the electrons in our DFT code. If that leaves no O or no metal, the most changed one is added, which is that within 4 Å whose 1s level the defect moves most, up or down. In, Ga and Zn count as bonded to O within 2.65, 2.35 and 2.5 Å, and to H within 2.45, 2.2 and 2.25, and H to O within 1.3.", "film's_making": "The film is modelled by 8 cubic, periodic and stoichiometric cells of 168 atoms, with no surface and no hydrogen of their own. A learned potential cooled each from a melt, at 10 K/ps from 1,900 to 700 K, in a swollen box that it then released, which left it less dense, with wider voids. r²SCAN relaxed the cells to zero pressure, though a cube keeps a shear stress of about 1 GPa, and aged them: it put a vacancy (neutral, and +2) or a proton at each O, or a hydride beside each metal atom, relaxed, undid that and relaxed again, and kept any form that was over 0.04 eV lower with no O–O or metal–metal bond. A wider search can still find lower ones. A sputtered or ALD film isn't made so, and its structure may differ.", "known_errors": "Against PySCF's r²SCAN with all electrons in 11 small molecules, the gradients at In, Ga and Zn were on average 10 to 12% too small with the usual potentials, and 2 to 4% with semicore ones, which free the next s and p shells. With either they were about 4% too small at O, and 3% too large at H. In four cells of amorphous InGaZnO₄, semicore potentials raised In's by 10%, Ga's by 9% and Zn's by 4%. No value here is corrected for that. In five defects' cells with the usual potentials, a cutoff of 600 eV or four k-points moved an element's in r²SCAN by under 1% on average. No larger cell was tried, and no second code has repeated a film.", "lab_check": "Against seven measured couplings of Zn, Ga and O in crystalline oxides and hydroxides, r²SCAN's median miss was 20%, which misses our bar of 15%, LAK's 20% and HSE06's 18%. r²SCAN's were 20 to 26% too small at three Ga, 43% at the one Zn, and up to 17% too large at three O. With semicore potentials, which we tried afterwards, its median miss was 18%. We found none at In or H, or in a film.", "series": "Quadrupole couplings: added H atoms in amorphous InGaZnO₄ of low density (5.53 g/cm³)", "cell": {"name": "cell 5, site 166, from a later search", "atoms_with_no_defect": "In24 Ga24 Zn24 O96", "side_Å": 13.09, "film's_density_g/cm³": 5.53}, "charge": "+1", "hydrogen_is": "a hydroxyl", "atoms_within_4_Å_of_the_defect_or_described_below,_by_their_numbers_in_this_cell,_xyz_in_Å": "H 168: 0.00 0.00 0.00; O 97: -0.11 -0.94 -0.24; O 100: -0.51 2.12 0.31; Zn 53: -2.04 -1.20 -0.44; O 110: 2.36 -0.60 0.48; Ga 36: 1.55 -2.24 -0.24; Zn 59: 1.39 -1.00 2.16; Ga 25: 2.54 0.64 -0.99; O 144: -2.77 0.40 0.57; Zn 68: 0.15 -1.39 -2.58; O 156: 1.77 -0.21 -2.47; O 75: -1.63 -0.74 -2.55; Ga 24: -2.34 2.12 0.11; O 166: -0.26 -0.91 3.13; O 159: 2.30 2.42 -0.77; O 112: 1.23 -2.93 1.44; Zn 64: -1.46 1.18 -2.95; O 104: 0.62 -3.11 -1.61; In 18: 0.45 3.39 -1.08; O 153: 0.06 2.39 -2.83; O 77: -1.84 -3.21 0.35; In 0: 0.39 3.09 2.14; O 163: 2.28 2.24 2.13; Zn 57: -1.17 0.70 3.59; O 102: -2.81 2.16 -1.76", "nuclei": [{"nucleus": "²H of atom 168", "is": "a hydroxyl's H", "neighbours_(and_how_many_O_each_metal_has)": "nearest O at 0.973 and 2.20 Å; its O has Zn at 1.96 Å (5 O), Ga at 2.10 Å (5 O), Zn at 2.40 Å (5 O)", "C_Q_MHz": {"r²SCAN": 0.275, "LAK": 0.275, "HSE06": 0.277}, "η": {"r²SCAN": 0.06, "LAK": 0.06, "HSE06": 0.06}}, {"nucleus": "¹⁷O of atom 97", "is": "a hydroxyl's O", "neighbours_(and_how_many_O_each_metal_has)": "Zn at 1.96 Å (5 O), Ga at 2.10 Å (5 O), Zn at 2.40 Å (5 O); H at 0.973 Å", "from_the_defect_Å": 0.97, "in_the_perfect_film": "Zn at 1.93 Å (5 O), Zn at 1.95 Å (5 O), Ga at 1.98 Å (5 O), Zn at 2.36 Å (5 O)", "moved_from_there_Å": 0.16, "in_the_perfect_film_in_r²SCAN": {"C_Q_MHz": 3.63, "η": 0.14}, "C_Q_MHz": {"r²SCAN": -6.65, "LAK": -6.9, "HSE06": -6.72}, "η": {"r²SCAN": 0.78, "LAK": 0.7, "HSE06": 0.79}}, {"nucleus": "⁷¹Ga of atom 36", "is": "the most changed metal within 4 Å", "neighbours": "O at 1.85, 1.87, 1.91, 1.97 and 2.10 Å; nearest metal Zn at 2.71 Å", "from_the_defect_Å": 2.73, "in_the_perfect_film": "O at 1.83, 1.93, 1.94, 1.96 and 1.98 Å; nearest metal Zn at 2.78 Å", "moved_from_there_Å": 0.12, "in_the_perfect_film_in_r²SCAN": {"C_Q_MHz": -7.0, "η": 0.44}, "C_Q_MHz": {"r²SCAN": -14.3, "LAK": -14.5, "HSE06": -14.8}, "η": {"r²SCAN": 0.95, "LAK": 0.95, "HSE06": 0.95}}], "other_atoms_within_4_Å": {"columns": "the atom (and its neighbours), its distance from the defect in Å, C_Q in MHz in the perfect film in r²SCAN, the same here in r²SCAN, LAK and HSE06, and η here in r²SCAN", "rows": ["O 100 (In2Ga, was In2GaZn) 2.20 3.48 3.17 2.98 3.32 0.90", "Zn 53 (5 O) 2.41 -22.6 -25.2 -25.6 -25.8 0.40", "O 110 (InGa2Zn) 2.48 -2.28 -2.38 -2.27 -2.39 0.18", "Zn 59 (4 O, was 5 O) 2.76 -32.1 29.9 30.4 30.1 0.58", "Ga 25 (4 O) 2.80 -10.1 15.3 15.3 16.0 0.96", "O 144 (Ga2Zn) 2.85 5.58 5.73 5.35 5.92 0.27", "Zn 68 (5 O) 2.93 19.3 -20.2 -20.4 -21.0 0.65", "O 156 (Ga2Zn2) 3.04 -3.60 -4.12 -3.92 -4.26 0.71", "O 75 (InZn3) 3.12 2.77 2.99 2.85 3.06 0.43", "Ga 24 (4 O) 3.16 14.8 14.8 14.9 15.4 0.43", "O 166 (GaZn2, was GaZn3) 3.27 4.24 3.85 3.59 3.98 0.38", "O 159 (InGaZn) 3.42 5.13 4.76 4.44 4.96 0.92", "O 112 (GaZn3) 3.49 -2.38 2.90 2.66 3.04 0.74", "Zn 64 (4 O) 3.49 19.4 17.9 18.1 18.3 0.47", "O 104 (GaZn3) 3.55 2.22 2.29 2.16 2.41 0.94", "In 18 (6 O) 3.59 171 179 178 187 0.21", "O 153 (InZn3) 3.71 2.67 2.95 2.76 3.07 0.13", "O 77 (InZn3) 3.72 -2.48 3.03 2.78 3.18 0.90", "In 0 (5 O) 3.78 176 -185 -182 -197 0.83", "O 163 (InGaZn) 3.84 4.98 5.68 5.31 5.87 0.43", "Zn 57 (4 O) 3.84 26.9 -35.5 -35.7 -37.2 0.92", "O 102 (InGa2Zn) 3.95 -2.13 -1.77 1.71 -1.85 0.97"]}, "run_times": ["r²SCAN ground state, with core levels and field gradients, in VASP, 2 runs (168 to 169 atoms): 653 to 672 s each on 16 vCPUs (AMD EPYC, Intel Xeon).", "LAK ground state, with core levels and field gradients, in VASP (169 atoms): 625 s on 16 vCPUs (Intel Xeon).", "HSE06 ground state, with core levels and field gradients, in VASP (169 atoms): 2,885 s on 16 vCPUs (AMD EPYC)."]}